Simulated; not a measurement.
{"formula": "Sr2FePaO6", "space_group": "Fm-3m", "property": "effective masses", "method": {"name": "r²SCAN+U without spin–orbit coupling or phonons, as the bare bands' conductivity masses, averaged over each edge's carriers at 300 K", "program": "The DFT code and BoltzTraP2 26.3.1", "known_error": "We have no test on magnets or on bands as narrow as its electrons', whose masses depend strongly on the functional and the U, and whose real carriers often hop as small polarons."}, "notes": ["The distance to the next band is the least at one k-point, among the states within 0.1 eV of the edge.", "The masses are averaged over magnetic domains.", "The moments are held in their order, which a real crystal may have lost at 300 K. Another order, even of nearly the same energy, can halve or double a heavy mass.", "These masses can depend strongly on the U, and with the same U two codes differed by a quarter in one of our tests. Real carriers in such a crystal may hop as small polarons, which are left out.", "In reality an actinide's 5f bands are much changed by spin–orbit coupling and by correlation, which are left out, so the figures for any edge that is made of them are only a rough guide.", "The remaining notes are on the crystal's structure and ground state.", "Few compounds of Pa have been made, so a missing competing phase is likelier than usual.", "In our tests on oxides, the gap in r²SCAN with a U missed measured ones by 0.5 eV on average, and was about as often too wide as too narrow.", "With spin–orbit coupling a gap in r²SCAN+U is usually too narrow, so it needn't be nearer the real one than the gap without.", "r²SCAN+U can choose the wrong magnetic order, or give one to a crystal that really has none."], "caution": "The crystal's structure or ground state is in some doubt; see the notes after the results.", "structure": {"cell": {"a": 8.304}, "sites": [["Sr", "8c", 0.25, 0.25, 0.25], ["Fe", "4a", 0, 0, 0], ["Pa", "4b", 0.5, 0.5, 0.5], ["O", "24e", 0.2416, 0, 0]], "relaxed_in": "r²SCAN+U (U = 2.5 eV on Fe)", "starting_structure": "a guess, made by putting other elements into a known structure and scaling its cell"}, "values": {"electron_mass_mₑ": 5.5, "electron_density_of_states_mass_mₑ": 11, "effective_density_of_conduction_states_at_300_K_per_cm3": 9.8e+20, "distance_to_the_next_conduction_band_of_its_spin_eV": 0.0, "hole_mass_mₑ": 2.0, "hole_density_of_states_mass_mₑ": 7.2, "effective_density_of_valence_states_at_300_K_per_cm3": 4.9e+20, "distance_to_the_next_valence_band_of_its_spin_eV": 0.0}, "ground_state": {"method": "r²SCAN+U", "program": "dft", "energy_above_hull_meV_per_atom": 81, "magnetic_order": "antiferromagnetic"}, "notes_on_the_results": {"notes": ["Two bands of one spin meet at the conduction bottom, to within 5 meV.", "The magnetic cell is twice as large as the crystal's primitive cell. That folds the bands, so the next band can be the same one, brought from another wavevector.", "The remaining notes are on the crystal's structure and ground state.", "In rougher runs, whose k-points may differ, another magnetic order lies only 0.1 meV per Fe above the one that is given, and has a gap in r²SCAN+U that is about 0.4 eV narrower."]}, "run_times": {"this_property": ["r²SCAN+U single point with band energies, 6 runs (20 atoms, 256 k-points, spin-polarised): from 33 s (bands at 28 k-points) to 2.7 min (bands at 320 k-points) on 16 vCPUs (Intel Xeon), summing to 9.0 min.", "BoltzTraP2, band interpolation and Boltzmann transport (20 atoms, 10 bands, 435 irreducible k-points): 13 s on 4 vCPUs (Intel Xeon).", "Together these used 2.4 vCPU-hours."]}}